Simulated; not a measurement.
{"formula": "CaFeSi2O6", "space_group": "C2/c", "property": "the electronic and static permittivities, Born charges and optical vibrations at Γ", "method": {"name": "the dielectric response, starting from the crystal as relaxed in LDA", "program": "our DFT code", "as_run": ["Our DFT code calculated the response to a field and the vibrations at Γ by perturbation theory in LDA, for the relaxed crystal, in its magnetic order."], "in_general": "Perturbation theory gives the electronic permittivity and, except in most magnets, the Born charges. Where it can't take the ground state's functional, another stands in. Harmonic vibrations give the ions' part. Against measurements, r²SCAN's electronic permittivity was typically 5% off (HSE06's 2%), at worst 31% high or 66% low, and the top frequency 3%. Across 120 crystals, r²SCAN's static permittivity was typically 4% off below 20, and 21% above. Our DFT code gives the electrons' response and force constants. A repeat uses VASP. Our own scripts take slopes where runs give only forces or Berry phases, impose symmetry and sum rules, find the modes, and apply Gonze and Lee's formulas.", "caveats": ["In our tests r²SCAN's ε∞ was 7% above measurement in GaAs, but 29% in Cu₂O, whose band edge has d states.", "The ground state's runs didn't search the filling of the open d or f shell, so a state of lower energy, perhaps with a gap, may have been missed."]}, "notes": ["Our DFT code calculated the response to a field and the vibrations at Γ by perturbation theory in LDA, for the relaxed crystal, in its magnetic order."], "caution": "Some of these results are doubtful; see the notes after them.", "values": {"electronic_permittivity": null, "static_permittivity": null, "refractive_index": null, "birefringence": null, "lowest_optical_vibration_at_Γ_in_cm⁻¹": null, "highest_vibration_at_Γ_without_the_longitudinal_shift_in_cm⁻¹": null, "highest_vibration_at_Γ_with_the_longitudinal_shift_in_cm⁻¹": null}, "structure": {"cell": {"a": 9.822, "b": 8.688, "c": 5.116, "beta": 103.64}, "sites": [["Ca", "4e", 0, 0.1953, 0.25], ["Fe", "4e", 0, 0.5791, 0.25], ["Si", "8f", 0.2105, 0.0982, 0.7679], ["O", "8f", 0.1218, 0.4039, 0.1526], ["O", "8f", 0.1337, 0.2557, 0.6693], ["O", "8f", 0.1472, 0.0242, 0.0143]], "relaxed_in": "LDA", "starting_structure": "a measured one from the Crystallography Open Database"}, "notes_on_the_results": {"notes": ["This tool's values are printed only as calculated, and are too unsure to count as results. In LDA the gap is only 0.09 eV, under our limit of 0.1 eV, below which the response to a field may not be converged.", "Electronic permittivity ε∞, with the ions held: 4.32 along b, and from 4.01 to 20.53 in the plane of a and c, with a mean of 9.62. Well below the gap and above the vibrations, the mean gives a refractive index of 3.102, and the birefringence is 2.528. In LDA, whose gaps are usually too narrow, the least direct gap is only 0.09 eV, so the index and the figures that follow from it may be too large. In our tests r²SCAN's ε∞ was 7% above measurement in GaAs, but 29% in Cu₂O, whose band edge has d states.", "Born charges in e, as means over directions: Ca +2.70 (principal values +2.38, +2.61 and +3.12), Fe +2.12 (principal values +1.66, +2.30 and +2.40), Si +3.39 (principal values +2.89, +3.27 and +3.99), O1 −1.78 (principal values −2.75, −1.86 and −0.72), O2 −2.05 (principal values −2.97, −1.80 and −1.38), O3 −1.97 (principal values −2.87, −1.59 and −1.44).", "Static permittivity, with the ions free and the cell held: 9.40 along b, and from 10.4 to 27.5 in the plane of a and c, with a mean of 15.8. Of the 6.14 that the ions add to the mean, 0.97 comes from the vibration at 237 cm⁻¹ (kinetic energy 54% O and 37% Fe), 0.77 from that at 362 cm⁻¹ (66% O, 16% Fe and 13% Si) and 0.63 from that at 121 cm⁻¹ (36% Ca, 36% O and 23% Fe). The polar vibrations' mean frequency, weighted by what each adds and taken over inverse squares, is 243 cm⁻¹.", "Optical vibrations at Γ, without the longitudinal shift, run from 93 to 1027 cm⁻¹, and number 57. The lowest one's kinetic energy is 53% Fe, 21% O and 20% Ca, and the highest one's 56% O and 44% Si. With the field that a long polar wave brings, the highest frequency in any direction is 1110 cm⁻¹."], "on_the_method": {"caveats": ["This tool's values are printed only as calculated, and are too unsure to count as results.", "In LDA, whose gaps are usually too narrow, the least direct gap is only 0.09 eV, so the index and the figures that follow from it may be too large."]}}, "run_times": {"this_calculation": ["Our DFT code, LDA DFPT Γ-point phonons, permittivity and Born charges with their ground state (40 atoms, 90 k-points, 672-point k-mesh for the field's response in a reduced basis, spin-polarised): 57 min on 32 vCPUs (Intel Xeon)."]}}